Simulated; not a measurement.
{"formula": "Ba4Bi2O", "space_group": "I4/mmm", "property": "surface energy and band edges", "of": {"face": "(1 0 3)", "termination": "half a plane of Ba, with Bi at 1.64 Å beneath it as cut"}, "method": {"name": "r²SCAN+rVV10 on a slab, with HSE06 for the band edges that are marked so", "program": "dft", "known_error": "In our tests on ten faces, ionisation energies were on average 0.4 eV off in HSE06 and 0.8 in r²SCAN, and up to 1.1 and 1.7 too low (MgO), and seven faces' affinities 0.3 and 0.4 eV off on average, and up to 0.9 and 1.2; the surface energy is untested."}, "notes": ["The band edges are the crystal's own, and leave out the face's states in the gap.", "The cut leaves half of one plane on each side, and a face that ends in a whole plane can have very different values.", "The cut breaks 12.4 Ba–Bi (3.68 to 3.78 Å) and 4.7 Ba–O (2.64 to 3.13 Å) bonds per nm², for the two new faces together.", "The slab is bare and stoichiometric. A learned potential (PET-OMat) chose its cut and starting positions, from which r²SCAN+rVV10 relaxed it, with its middle held. A reconstruction may have been missed.", "The remaining notes are on the crystal's structure and ground state.", "The ground state's two gaps alone don't show whether spin–orbit coupling has inverted the bands.", "Without spin–orbit coupling, the gap in r²SCAN+rVV10 of a compound of Pb, Bi or Po can be far wider than the real one, as it is in PbTe and Bi₂Te₃.", "With spin–orbit coupling a gap in r²SCAN+rVV10 is usually too narrow, unless the bands are inverted, so it needn't be nearer the real one than the gap without."], "caution": "Some of these results are doubtful; see the notes after them.", "values": {"surface_energy_J_per_m2": 0.62, "ionisation_energy_eV": 2.02, "electron_affinity_eV": 1.18, "ionisation_energy_hse06_eV": 2.05, "electron_affinity_hse06_eV": 0.99, "gap_at_face_eV": 0.74, "empty_surface_states_below_conduction_bottom_eV": 0.11, "tensile_surface_stress_averaged_over_directions_N_per_m": 0.1, "outer_atoms_move_out_from_slab_middle_A": {"Ba": {"least": -0.55, "greatest": -0.2}}}, "structure": {"cell": {"a": 5.285, "c": 18.475}, "sites": [["Ba", "4c", 0, 0.5, 0], ["Ba", "4e", 0, 0, 0.1693], ["Bi", "4e", 0, 0, 0.3615], ["O", "2a", 0, 0, 0]], "relaxed_in": "r²SCAN+rVV10", "starting_structure": "a calculated one from the Open Quantum Materials Database", "slab": {"atoms": 84, "thickness_A": 24.1, "surface_cell": {"a": 10.57, "b": 12.46, "gamma": 102.2}}}, "ground_state": {"method": "r²SCAN+rVV10", "program": "dft", "energy_above_hull_meV_per_atom": 0, "magnetic_order": "none"}, "notes_on_the_results": {"notes": ["The lowest of the face's empty states lies only 1.29 eV under the vacuum level, and so may reach well outside the face.", "The values leave out spin–orbit coupling, which takes the crystal's gap from 0.84 to 0.33 eV, and can move both band edges. If it inverts the bands, the real face may have states that cross the gap.", "Another cut of this face, which the learned potential puts about as low or lower, wasn't calculated to the end or failed a check."]}, "run_times": {"this_property": ["The learned potential PET-OMat, first guess at the structure, which DFT may not use (7 atoms): 7 s on 4 vCPUs (AMD EPYC).", "The learned potential PET-OMat, screening and relaxations of candidate slabs, 3 runs (at most 128 atoms): from 49 s (1 face) to 3.1 min (14 faces) on 16 vCPUs (AMD EPYC), summing to 5.2 min.", "r²SCAN+rVV10 relaxation in a fixed cell, 10 runs (cell with vacuum): from 13 s (14 atoms, 25 k-points, 6 steps) to 2.5 min (84 atoms, 6 k-points, 7 steps) on 16 vCPUs (AMD EPYC), summing to 13 min.", "r²SCAN+rVV10 single point, 5 runs: from 14 s (14 atoms, 16 k-points, cell with vacuum) to 29 s (14 atoms, 84 k-points) on 4 vCPUs (AMD EPYC), summing to 1.7 min.", "r²SCAN+rVV10 single point, 12 runs: from 8 s (14 atoms, 81 k-points) to 2.0 min (84 atoms, 9 k-points, cell with vacuum) on 16 vCPUs (AMD EPYC), summing to 9.3 min.", "r²SCAN+rVV10 single point with band energies, 5 runs (cell with vacuum): from 20 s (21 atoms, 36 k-points, bands at 17 k-points) to 4.0 min (84 atoms, 9 k-points, bands at 14 k-points) on 16 vCPUs (AMD EPYC), summing to 11 min.", "r²SCAN+rVV10 single point with band energies, 2 runs (7 atoms, bands at 1 k-point): 6 s (64 k-points) and 7 s (75 k-points) on 4 vCPUs (AMD EPYC).", "HSE06 single point with band energies (7 atoms, 75 k-points, bands at 2 k-points): 19 s on 16 vCPUs (AMD EPYC).", "HSE06 single point, 2 runs (cell with vacuum): 23 s (14 atoms, 16 k-points) and 4.3 min (56 atoms, 4 k-points) on 16 vCPUs (AMD EPYC).", "Together these used 12 vCPU-hours.", "These runs were for 5 cuts of its faces together."]}}